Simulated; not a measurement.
{"title": "SiH₃CH₃(g) → SiH₂CH₃* + H*, at an adatom and the nearest rest atom (bare Ge and bare Ge) on Ge(111)-2×2 with adatoms", "sort": "dissociative adsorption", "process": "epitaxy on Ge from the vapour, or its doping, pretreatment or contamination", "equation": "SiH₃CH₃(g) → SiH₂CH₃* + H*", "surface": "Ge(111)-2×2 with adatoms: one adatom over a second-layer atom (the T4 site) and one rest atom in each 2×2 unit, as a model of the clean face's larger reconstruction. It is clean. The site is an adatom and the nearest rest atom (Ge and Ge), which are bare. In the equation, * marks a group on the surface.", "molecules": ["methylsilane"], "series": [{"series": "dissociative adsorption, as the crystal changes (reaction: SiH₃CH₃(g) → SiH₂CH₃* + H*; face: (111)-2×2 with adatoms; cover of the other sites: none; site: an adatom and the nearest rest atom)", "what_changes": "the crystal", "here": "Ge, at an adatom and the nearest rest atom (bare Ge and bare Ge)"}, {"series": "dissociative adsorption, as the face changes (reaction: SiH₃CH₃(g) → SiH₂CH₃* + H*; crystal: Ge; cover of the other sites: none)", "what_changes": "the face", "here": "(111)-2×2 with adatoms, at an adatom and the nearest rest atom (bare Ge and bare Ge)"}, {"series": "dissociative adsorption, as the reaction changes (crystal: Ge; face: (111)-2×2 with adatoms; cover of the other sites: none; at an adatom and the nearest rest atom (bare Ge and bare Ge))", "what_changes": "the reaction", "here": "SiH₃CH₃(g) → SiH₂CH₃* + H*"}], "method": {"slab": "The slab has 8 atomic layers, and was built at the bulk's r²SCAN+rVV10 lattice constants. Its lowest two layers are held, as is the underside's ending of H. The top's reconstruction and cover were chosen, and weren't tested against others. For this record DFT relaxed all but the 36 held atoms of the slab's 111 (Ge₉₉H₁₂), in a periodic cell of 13.86 by 13.86 Å at 60° (1.66 nm²) that is 30 Å high.", "dft": "Plane-wave PAW DFT in our DFT code, with a cutoff of 510 eV (around which the plane waves fade out), a 2×2 mesh of k-points shifted from Γ by 0.5 and 0.5 of a step, Gaussian smearing of 0.02 eV and a dipole correction. Each gas is one molecule in a box, at the same cutoff. Structures were converged on r²SCAN+rVV10's own forces, to 0.03 eV/Å unless a doubt says otherwise, by our optimiser, in which a learned potential only chooses the next point. Each energy is then a single point with a search for lower electronic states, magnetic ones included. The values in HSE06-D3(BJ), rev-vdW-DF2 and RPBE are such single points on r²SCAN+rVV10's structures, and not those methods' own minima or saddles. RPBE has no dispersion term, so can put a state that dispersion binds, as it does a large adsorbed molecule, far too high.", "search": "Paths were searched with the potential PET-MAD (PET-MAD-S 1.6, learned from r²SCAN without spin), with D3(BJ) added. From 4 choices of reacting atoms it relaxed 108 poses with the bonds half made, tried to climb from 18 of them to saddles, and drove the bonds from 10 other starts, and found 16 paths, repeats included. The choices were of these sorts: SiH₂CH₃ goes to the Ge adatom and H to the Ge rest atom; SiH₂CH₃ goes to the Ge rest atom and H to the Ge adatom. 4 of the lowest paths were then tried in DFT. The record gives one that runs downhill from the gas if there is one, and otherwise the lowest, preferring those without side reactions. Each saddle has a negative curvature in DFT, and was followed down on both sides. A lower path, or another reaction altogether, may exist. Any barrier between the gas and the path's start wasn't searched for in DFT.", "zero_point_terms": "They are harmonic, from the vibrations of 17 atoms at and around the reacting bonds, with all the others held. Each is for r²SCAN+rVV10's own states, and needn't suit a method whose value is between others.", "warnings": "The optimiser's points go through the program's interface for dynamics, which can warn of a trajectory's energy whenever the search jumps to an unrelated structure. A real change of electronic state at a given structure shows against its single point, and is then listed as a doubt."}, "known_errors": ["This sort of step missed our check against measurements. Against 3 measured activation energies of hydrides' and HCl's sticking on Si(001) and Ge(001), with zero-point terms added and the lowest of our mechanisms for each, r²SCAN+rVV10 was off by 0.33 eV on average (98% of their mean size), and too low in each. On the same structures the error was 0.26 eV (77%) in HSE06-D3(BJ), 0.21 eV (62%) in rev-vdW-DF2, 0.19 eV (57%) in RPBE. An apparent activation energy of sticking is only a rough measure of the saddle's energy from the gas.", "In 94 random steps of this kind, a second search with two to four times the tries found a path more than 0.1 eV lower, or one with no barrier, in 6, where barriers averaged 1.0 eV. Six slower ones hadn't ended, and neither search can find a mechanism that wasn't among its routes.", "On our structures, mostly of non-metals, VASP's single points repeated 133 of r²SCAN+rVV10's barriers to 0.008 eV on average (1% of their mean size), and 159 reaction energies to 0.012 eV (1%). A finer k-mesh moved such values by under 0.01 eV on average (under 1%), and by 0.17 eV at most.", "Energies are electronic ones, extrapolated to no smearing, with no zero-point, thermal or entropy terms and no spin–orbit coupling. They hold for this slab and coverage, and the slab's size wasn't varied for this case."], "doubts": ["Some of these results are doubtful; see the notes after them."], "reacting_bonds": {"site_and_mechanism": "SiH₂CH₃ goes to the Ge rest atom and H to the Ge adatom", "bonds_to_form": ["Si112–Ge3", "H117–Ge110"], "bonds_to_break": ["Si112–H117"]}, "outcome": "One saddle was found on the path.", "values": [{"quantity": "barrier", "definition": "The energy of the saddle less that of the path's start.", "eV": {"r²SCAN+rVV10": 0.76, "HSE06-D3(BJ)": 0.78, "rev-vdW-DF2": 0.89, "RPBE": 0.99}, "agreement": "The slab's 3 methods with dispersion span 0.13 eV, or 17% of r²SCAN+rVV10's value.", "zero_point_term_to_add_eV": {"r²SCAN+rVV10": -0.06}}, {"quantity": "saddle's energy from the gas", "definition": "The energy of the saddle less that of the reactants apart. It's negative where the saddle lies below the gas's level.", "eV": {"r²SCAN+rVV10": 0.48, "HSE06-D3(BJ)": 0.38, "rev-vdW-DF2": 0.63, "RPBE": 1.14}, "agreement": "The slab's 3 methods with dispersion agree on the sign, and span 0.25 eV, or 52% of r²SCAN+rVV10's value. RPBE, without dispersion, has the same sign as r²SCAN+rVV10.", "zero_point_term_to_add_eV": {"r²SCAN+rVV10": -0.04}}, {"quantity": "reverse barrier", "definition": "The energy of the saddle less that of the path's end.", "eV": {"r²SCAN+rVV10": 1.46, "HSE06-D3(BJ)": 1.57, "rev-vdW-DF2": 1.25, "RPBE": 1.32}, "agreement": "The slab's 3 methods with dispersion span 0.32 eV, or 22% of r²SCAN+rVV10's value.", "zero_point_term_to_add_eV": {"r²SCAN+rVV10": -0.06}}, {"quantity": "largest rise", "definition": "Each method's own largest rise from one state to a later one, between the reactants and the products, among the states that it calculated. In r²SCAN+rVV10 it's from the path's start to the saddle.", "eV": {"r²SCAN+rVV10": 0.76, "HSE06-D3(BJ)": 0.78, "rev-vdW-DF2": 0.89, "RPBE": 1.14}, "agreement": "The slab's 3 methods with dispersion span 0.13 eV, or 17% of r²SCAN+rVV10's value.", "zero_point_term_to_add_eV": {"r²SCAN+rVV10": -0.06}}, {"quantity": "adsorption energy", "definition": "The energy of the path's start less that of the reactants apart. It's negative where the gas binds, before it reacts. Only places near the reacting sites were searched.", "eV": {"r²SCAN+rVV10": -0.28, "HSE06-D3(BJ)": -0.4, "rev-vdW-DF2": -0.26, "RPBE": 0.14}, "agreement": "The slab's 3 methods with dispersion agree on the sign, and span 0.14 eV, or 50% of r²SCAN+rVV10's value. RPBE, without dispersion, has the opposite sign to r²SCAN+rVV10.", "zero_point_term_to_add_eV": {"r²SCAN+rVV10": 0.02}}, {"quantity": "reaction energy", "definition": "The energy of the path's end less that of the reactants apart. It's negative where the step releases energy. The product is the minimum in which this path ends, and may not be the lowest.", "eV": {"r²SCAN+rVV10": -0.97, "HSE06-D3(BJ)": -1.19, "rev-vdW-DF2": -0.63, "RPBE": -0.18}, "agreement": "The slab's 3 methods with dispersion agree on the sign, and span 0.56 eV, or 58% of r²SCAN+rVV10's value. RPBE, without dispersion, has the same sign as r²SCAN+rVV10.", "zero_point_term_to_add_eV": {"r²SCAN+rVV10": 0.01}}], "rate_constants": {"about": "log₁₀ of rates in s⁻¹ over one saddle at one site, by harmonic transition-state theory. Each takes its method's energies, and r²SCAN+rVV10's quantum vibrations of the atoms that the zero-point terms cover, with those under 50 cm⁻¹ raised to that. The spread is that of the methods with dispersion. It isn't the whole error, since tunnelling, other paths, anharmonic motion and the other atoms' entropy are left out. None is given where a barrier is too low for the theory, or from a molecule that the method binds by under 3kT. They haven't been checked against measurements, and aren't rates of growth or etching.", "tables": [{"of": "From the gas over the saddle. It's for a free site and an ideal gas at 1 Torr, and holds while adsorbed molecules mostly desorb again. None is given where they would mostly fill the site.", "rates": [{"celsius": 300, "log10_per_second": {"r²SCAN+rVV10": -2.9, "HSE06-D3(BJ)": -2.0, "rev-vdW-DF2": -4.1, "RPBE": -8.7}, "spread_in_decades": 2.1}, {"celsius": 400, "log10_per_second": {"r²SCAN+rVV10": -2.2, "HSE06-D3(BJ)": -1.5, "rev-vdW-DF2": -3.3, "RPBE": -7.1}, "spread_in_decades": 1.8}, {"celsius": 500, "log10_per_second": {"r²SCAN+rVV10": -1.7, "HSE06-D3(BJ)": -1.1, "rev-vdW-DF2": -2.6, "RPBE": -6.0}, "spread_in_decades": 1.5}]}, {"of": "From the path's start over the saddle. The molecule can desorb instead, so this doesn't rank gases by how readily they react.", "rates": [{"celsius": 300, "log10_per_second": {"r²SCAN+rVV10": 4.9, "HSE06-D3(BJ)": 4.7, "rev-vdW-DF2": 3.7, "RPBE": null}, "spread_in_decades": 1.2}, {"celsius": 400, "log10_per_second": {"r²SCAN+rVV10": 5.8, "HSE06-D3(BJ)": 5.6, "rev-vdW-DF2": 4.8, "RPBE": null}, "spread_in_decades": 1.0}, {"celsius": 500, "log10_per_second": {"r²SCAN+rVV10": 6.4, "HSE06-D3(BJ)": 6.3, "rev-vdW-DF2": 5.6, "RPBE": null}, "spread_in_decades": 0.8}]}, {"of": "Backwards from the path's end over the saddle.", "rates": [{"celsius": 300, "log10_per_second": {"r²SCAN+rVV10": 0.3, "HSE06-D3(BJ)": -0.7, "rev-vdW-DF2": 2.1, "RPBE": 1.5}, "spread_in_decades": 2.8}, {"celsius": 400, "log10_per_second": {"r²SCAN+rVV10": 2.2, "HSE06-D3(BJ)": 1.3, "rev-vdW-DF2": 3.7, "RPBE": 3.2}, "spread_in_decades": 2.4}, {"celsius": 500, "log10_per_second": {"r²SCAN+rVV10": 3.5, "HSE06-D3(BJ)": 2.8, "rev-vdW-DF2": 4.9, "RPBE": 4.4}, "spread_in_decades": 2.1}]}]}, "states": {"about": "All of these are r²SCAN+rVV10's, unless a key names another method. An atom's number is its place in the cell, and a bonded neighbour is any atom within about 1.3 times the sum of the covalent radii, which at a saddle can be a mere contact. Energies count from the surface before the step, with any arriving gas far away. An imaginary wavenumber is from DFT's curvature along a direction that the optimiser's model gave, so its size is a lower limit. Stiff vibrations are the harmonic ones above 1300 cm⁻¹, of the atoms around the reacting bonds alone. Bader's charges are left out where their basins were doubtful, and on a slab with covalent bonds between like atoms, where their signs can mislead. Löwdin's are on another scale, and are too positive by the electrons that their orbitals miss, as their mean shows. A slab's gap and edges are those of the whole thin slab at its k-points, surface states and underside included, so they aren't the material's own. Those points omit Γ, so they can overstate even the slab's gap, and serve only to compare states. Where a molecule has no bound empty level, its LUMO is a state of its box. The dipole is the whole cell's, and is positive where its positive end is on top.", "in_order": [{"state": "the surface before the step", "is": "a minimum", "bonded_neighbours_Å": {"Ge3": "Ge14 2.48, Ge17 2.48, Ge15 2.48", "Ge110": "Ge16 2.59, Ge2 2.62, Ge4 2.63, Ge6 2.63"}, "loewdin_charges_e": {"Ge3": -0.09, "Ge110": 0.11, "mean of all atoms": 0.03}, "gap_eV": {"r²SCAN+rVV10": 0.6, "HSE06-D3(BJ)": 0.87}, "band_edges_from_the_vacuum_eV": {"r²SCAN+rVV10": {"highest_filled": -4.81, "lowest_empty": -4.21}, "HSE06-D3(BJ)": {"highest_filled": -4.88, "lowest_empty": -4.01}}, "dipole_e_Å": -0.26}, {"state": "the arriving gas", "is": "a molecule of SiCH₆", "lengths_Å": {"Si112–H117": 1.48}, "stiff_vibrations_per_cm": [1457, 1458, 2216, 2217, 2221, 3039, 3117, 3118], "bonded_neighbours_Å": {"Si112": "H119 1.48, H118 1.48, H117 1.48, C113 1.87", "H117": "Si112 1.48"}, "loewdin_charges_e": {"Si112": 0.74, "H117": -0.1, "mean of all atoms": 0.04}, "homo_lumo_gap_eV": {"r²SCAN+rVV10": 8.06, "HSE06-D3(BJ)": 8.33}}, {"state": "the path's start", "is": "a minimum", "energy_eV": -0.28, "lengths_Å": {"Si112–Ge3": 4.35, "H117–Ge110": 5.16, "Si112–H117": 1.49}, "stiff_vibrations_per_cm": [1450, 1454, 2175, 2208, 2211, 3029, 3102, 3109], "bonded_neighbours_Å": {"Ge3": "Ge14 2.48, Ge17 2.48, Ge15 2.48", "Ge110": "Ge16 2.59, Ge6 2.62, Ge2 2.63, Ge4 2.63", "Si112": "H118 1.49, H117 1.49, H119 1.49, C113 1.87", "H117": "Si112 1.49"}, "loewdin_charges_e": {"Ge3": -0.11, "Ge110": 0.11, "Si112": 0.73, "H117": -0.09, "mean of all atoms": 0.03}, "gap_eV": {"r²SCAN+rVV10": 0.6, "HSE06-D3(BJ)": 0.87}, "dipole_e_Å": -0.18}, {"state": "the saddle", "is": "a saddle", "energy_eV": 0.48, "lengths_Å": {"Si112–Ge3": 2.68, "H117–Ge110": 1.89, "Si112–H117": 1.75}, "angles_deg": {"H117–Si112–Ge3": 134, "Si112–H117–Ge110": 120}, "imaginary_wavenumber_per_cm": 293, "stiff_vibrations_per_cm": [1449, 1453, 2089, 2151, 3038, 3115, 3125], "bonded_neighbours_Å": {"Ge3": "Ge15 2.46, Ge14 2.46, Ge17 2.46, Si112 2.68", "Ge110": "H117 1.89, Ge2 2.60, Ge6 2.60, Ge16 2.78, Ge4 2.79", "Si112": "H119 1.49, H118 1.49, H117 1.75, C113 1.87, Ge3 2.68", "H117": "Si112 1.75, Ge110 1.89"}, "loewdin_charges_e": {"Ge3": -0.09, "Ge110": 0.15, "Si112": 0.69, "H117": -0.11, "mean of all atoms": 0.03}, "gap_eV": {"r²SCAN+rVV10": 0.55, "HSE06-D3(BJ)": 0.82}, "dipole_e_Å": 0.02}, {"state": "the path's end", "is": "a minimum", "energy_eV": -0.97, "lengths_Å": {"Si112–Ge3": 2.39, "H117–Ge110": 1.55, "Si112–H117": 4.56}, "stiff_vibrations_per_cm": [1447, 1449, 1958, 2179, 2185, 3025, 3102, 3107], "bonded_neighbours_Å": {"Ge3": "Si112 2.39, Ge14 2.43, Ge17 2.43, Ge15 2.43", "Ge110": "H117 1.55, Ge2 2.58, Ge6 2.58, Ge4 2.59, Ge16 2.90", "Si112": "H119 1.49, H118 1.49, C113 1.87, Ge3 2.39", "H117": "Ge110 1.55"}, "loewdin_charges_e": {"Ge3": -0.04, "Ge110": 0.16, "Si112": 0.62, "H117": -0.03, "mean of all atoms": 0.03}, "gap_eV": {"r²SCAN+rVV10": 0.52, "HSE06-D3(BJ)": 0.78}, "dipole_e_Å": -0.08}]}, "structures": {"about": "Positions in Å of the reacting groups and the atoms that hold them, with the vacuum along +z. The slab is periodic in its plane, so two bonded atoms may be printed a cell apart. The minima and saddles are r²SCAN+rVV10's.", "the path's start": "Ge2 9.29 0.10 18.03; Ge3 5.78 2.01 18.76; Ge4 12.59 2.00 18.03; Ge6 9.29 3.92 18.02; Ge14 6.84 0.15 17.51; Ge15 3.63 2.01 17.51; Ge16 10.39 2.01 16.86; Ge17 6.84 3.86 17.50; Ge110 10.39 2.02 19.46; Si112 7.51 4.70 21.70; C113 5.72 4.60 22.21; H114 5.14 4.04 21.47; H115 5.62 4.08 23.17; H116 5.28 5.59 22.32; H117 8.31 5.44 22.71; H118 8.09 3.35 21.54; H119 7.65 5.42 20.40", "the saddle": "Ge2 9.30 0.14 18.05; Ge3 5.77 2.00 18.50; Ge4 12.54 2.00 18.10; Ge6 9.30 3.87 18.06; Ge14 6.88 0.09 17.42; Ge15 3.53 2.01 17.51; Ge16 10.42 2.01 16.86; Ge17 6.88 3.91 17.42; Ge110 10.21 2.00 19.63; Si112 7.25 2.00 20.73; C113 6.27 1.98 22.32; H114 5.60 1.12 22.34; H115 6.93 1.91 23.18; H116 5.67 2.88 22.42; H117 8.97 2.00 21.07; H118 7.55 0.65 20.20; H119 7.54 3.37 20.22", "the path's end": "Ge2 9.38 0.20 18.11; Ge3 5.77 2.00 18.26; Ge4 12.46 2.00 18.11; Ge6 9.38 3.81 18.11; Ge14 6.96 0.03 17.47; Ge15 3.47 2.01 17.45; Ge16 10.39 2.01 16.77; Ge17 6.95 3.97 17.47; Ge110 10.38 2.01 19.67; Si112 5.83 2.00 20.64; C113 4.11 1.99 21.39; H114 3.55 1.11 21.06; H115 4.17 1.98 22.48; H116 3.55 2.88 21.08; H117 10.35 2.01 21.22; H118 6.59 0.79 21.07; H119 6.59 3.20 21.08"}, "notes_on_the_results": {"doubts": ["Another proposed path, which might be lower, came to nothing in DFT. It reacted in another way first."]}, "run_times": ["relaxations with the learned potential PET-MAD and D3(BJ) (111 atoms): 57 s on 8 vCPUs (AMD EPYC).", "search for the step's paths with the learned potential PET-MAD and D3(BJ) (119 atoms): 1,305 s on 16 vCPUs (Intel Xeon).", "r²SCAN+rVV10 relaxation in our DFT code, with the learned potential PET-MAD choosing the steps, 4 runs (111 to 119 atoms): 97 to 1,333 s each on 16 vCPUs (AMD EPYC, Intel Xeon).", "r²SCAN+rVV10 single point in our DFT code, with a search for lower electronic states, 7 runs (111 to 119 atoms): 331 to 888 s each on 16 vCPUs (AMD EPYC, Intel Xeon).", "r²SCAN+rVV10 relaxation of a molecule in our DFT code, with the learned potential PET-MAD choosing the steps (8 atoms): 19 s on 8 vCPUs (AMD EPYC).", "r²SCAN+rVV10 single point of a molecule in our DFT code, with a search for lower electronic states (8 atoms): 18 s on 8 vCPUs (AMD EPYC).", "r²SCAN+rVV10 search for saddles and their ends in our DFT code, with the learned potential PET-MAD choosing the steps (119 atoms): 11,192 s on 16 vCPUs (Intel Xeon).", "rev-vdW-DF2 single point of a molecule in our DFT code, with a search for lower electronic states (8 atoms): 14 s on 8 vCPUs (AMD EPYC).", "RPBE single point of a molecule in our DFT code, with a search for lower electronic states (8 atoms): 9 s on 8 vCPUs (AMD EPYC).", "HSE06-D3(BJ) single point of a molecule in our DFT code, with a search for lower electronic states (8 atoms): 14 s on 8 vCPUs (AMD EPYC).", "rev-vdW-DF2 single point in our DFT code, with a search for lower electronic states (111 atoms): 1,041 s on 16 vCPUs (Intel Xeon).", "RPBE single point in our DFT code, with a search for lower electronic states (111 atoms): 260 s on 16 vCPUs (AMD EPYC).", "HSE06-D3(BJ) single point in our DFT code, with a search for lower electronic states (111 atoms): 1,882 s on 32 vCPUs (Intel Xeon).", "rev-vdW-DF2 single points on 3 structures in our DFT code, with a search for lower electronic states (119 atoms): 1,075 s on 16 vCPUs (AMD EPYC).", "RPBE single points on 3 structures in our DFT code, with a search for lower electronic states (119 atoms): 2,551 s on 16 vCPUs (Intel Xeon).", "HSE06-D3(BJ) single points on 3 structures in our DFT code, with a search for lower electronic states (119 atoms): 3,815 s on 32 vCPUs (Intel Xeon).", "r²SCAN+rVV10 force constants by finite differences in our DFT code, 4 runs (111 to 119 atoms): 1,346 to 9,334 s each on 16 vCPUs (AMD EPYC, Intel Xeon).", "r²SCAN+rVV10 force constants by finite differences in our DFT code (8 atoms): 98 s on 8 vCPUs (AMD EPYC)."]}